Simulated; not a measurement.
{"formula": "NdPO4", "space_group": "P6_222", "property": "band gap under pressure", "method": {"name": "r²SCAN, from cells of slightly less and more volume with the shape and atoms relaxed, at 0 K", "program": "our DFT code", "known_error": "In our tests of r²SCAN on nine mostly stiff crystals without moments, the gap's dE/d ln V was on average 1.0 eV from the measured one and its dE/dP 7 meV per GPa, though a soft crystal's error per GPa can be many times that; none of those tests used our PAW files with 4f in the core."}, "notes": ["With 4f held in the core, the band edges are those of the other electrons, and the real crystal may have a 4f level between them.", "The remaining notes are on the crystal's structure and ground state.", "A real form can lie above another if it is made at high pressure or temperature. DFT can also misrank two forms, as r²SCAN puts rutile above anatase, and hcp Co above bcc.", "Nd is calculated as trivalent, with its 4f electrons held in the core, so their moment and levels are left out. Its PAW file is pslibrary's, regenerated with an added f projector that was set by agreement with VASP.", "The gap in r²SCAN is usually too narrow, but the 4f levels that are left out, above all Pr's and Tb's, can really lie inside a wide gap, and make the real one narrower still."], "values": {"gap_slope_with_pressure_meV_per_GPa": 51.1, "gap_slope_with_log_volume_eV": -5.38, "least_direct_gap_slope_with_log_volume_eV": -5.38, "hydrostatic_bulk_modulus_GPa": 105}, "measured": ["Measured on NdPO4 (P21/c): bulk modulus 127 GPa (polycrystal)."], "structure": {"cell": {"a": 7.13, "c": 6.357}, "sites": [["Nd", "3c", 0.5, 0, 0], ["P", "3d", 0.5, 0, 0.5], ["O", "12k", 0.137, 0.4464, 0.3152]], "relaxed_in": "r²SCAN", "starting_structure": "a calculated one from the Materials Project"}, "ground_state": {"method": "r²SCAN", "program": "our DFT code", "energy_above_hull_meV_per_atom": 35, "band_gap_eV": 5.97, "magnetic_order_without_4f_moments": "none"}, "notes_on_the_results": {"notes": ["With 2% less and more volume (steps of 0.02 in ln V), and the shape and atoms relaxed, the pressure changes by +2.20 and −2.01 GPa, which is a bulk modulus of 105 GPa. Each 1% of volume changes a by 0.38% and c by 0.23%.", "The r²SCAN gap changes by +107 meV when squeezed and by −108 meV when stretched, so dE/d ln V is −5.38 eV and dE/dP is 51.1 meV per GPa.", "The gap stays direct, so the least direct gap has nearly the same slope.", "The remaining notes are on the crystal's structure and ground state.", "The crystal lies 35 meV per atom above another structure of this formula, a measured one (COD 9001650) in space group P2_1/c."]}, "run_times": {"this_property": ["Our DFT code, r²SCAN relaxation in a fixed cell, 5 runs (18 atoms, 162 k-points): from 7 s (1 step) to 18 s (3 steps) on 16 vCPUs, summing to 67 s.", "Our DFT code, r²SCAN single point with band energies, 3 runs (18 atoms, 4×4×4 k-mesh, bands at 28 k-points): 13 to 14 s each on 4 vCPUs (Intel Xeon), summing to 40 s.", "Together these used 21 vCPU-minutes."]}}